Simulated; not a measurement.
{"formula": "Ba5Sb3O", "space_group": "I4/mcm", "property": "altermagnetism and spin splitting", "method": {"name": "r²SCAN+rVV10", "program": "dft", "known_error": "Its classing of a given order agreed with a second analysis for all 137 antiferromagnets in our tests, so it is as sure as the calculated order and structure."}, "notes": ["The values leave out spin–orbit coupling.", "The remaining notes are on the crystal's structure and ground state.", "r²SCAN+rVV10 can choose the wrong magnetic order, or give one to a crystal that really has none."], "caution": "The crystal's structure or ground state is in some doubt; see the notes after the results.", "structure": {"cell": {"a": 9.148, "c": 15.835}, "sites": [["Ba", "4c", 0, 0, 0], ["Ba", "16l", 0.1528, 0.6528, 0.1529], ["Sb", "4a", 0, 0, 0.25], ["Sb", "8h", 0.3648, 0.8648, 0], ["O", "4b", 0, 0.5, 0.25]], "relaxed_in": "r²SCAN+rVV10", "starting_structure": "a calculated one from the Open Quantum Materials Database"}, "values": {"is_altermagnet": false, "largest_spin_moment_within_a_sphere_μB": 0.23, "best_other_order_less_best_altermagnet_meV_per_magnetic_atom": -11}, "ground_state": {"method": "r²SCAN+rVV10", "program": "dft", "energy_above_hull_meV_per_atom": 15, "magnetic_order": "antiferromagnetic"}, "notes_on_the_results": {"notes": ["In the calculated order, spins are parallel out to 3.50 Å, and opposed in half of the Sb2–Sb2 pairs at 5.03 Å and in all at 7.12 Å. An element's sites are numbered as they come in the structure. The real crystal's pattern can be another.", "It isn't an altermagnet, since a translation takes one spin's atoms to the other's, which makes the two spins' bands the same at every k-point. Of the orders that were searched, the best altermagnet lies 11 meV per magnetic atom higher. That compares the best order of each sort on the structure and k-points of the search's rougher runs, and so leaves out what each gains by relaxing.", "The remaining notes are on the crystal's structure and ground state.", "The ground state's band edges weren't searched for again with spin–orbit coupling, so its gap with that may be too wide.", "In r²SCAN+rVV10, a gap as narrow as this crystal's is often half the real one, or less."]}}